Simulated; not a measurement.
{"formula": "Ba2MgRh", "space_group": "R3m", "property": "a calculation that gave no result", "of": {"calculation": "magnetocrystalline anisotropy", "settings": {"functional": "r2SCAN", "self-consistent": false}}, "method": {"name": "magnetocrystalline anisotropy, for the crystal as relaxed in r²SCAN+rVV10", "program": "dft"}, "notes": ["The remaining notes are on the crystal's structure and ground state.", "r²SCAN+rVV10 can give a metal moments that are too large, or that the real one lacks, and can choose the wrong order."], "caution": "The crystal's structure or ground state is in some doubt; see the notes after the results.", "structure": {"cell": {"a": 4.582, "c": 25.166}, "sites": [["Ba", "3a", 0, 0, 0], ["Ba", "3a", 0, 0, 0.1723], ["Mg", "3a", 0, 0, 0.4196], ["Rh", "3a", 0, 0, 0.7534]], "relaxed_in": "r²SCAN+rVV10", "starting_structure": "a calculated one from the Alexandria database"}, "ground_state": {"method": "r²SCAN+rVV10", "program": "dft", "energy_above_hull_meV_per_atom": 88, "magnetic_order": "ferromagnetic", "kind_of_order_is_decided_in_this_method": false}, "notes_on_the_results": {"notes": ["The anisotropy is not settled, since the spins' response to spin–orbit coupling could not be solved.", "The remaining notes are on the crystal's structure and ground state.", "The magnetic order is undecided, since no order with opposed spins was tried."]}, "run_times": {"this_calculation": ["r²SCAN single point with force-theorem magnetic anisotropy, stopped by an error (4 atoms, 256 k-points, spin-polarised): 35 s on 16 vCPUs (AMD EPYC)."]}}